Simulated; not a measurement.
{"material": "amorphous SnO₂", "defect": "electrons trapped by the film itself, singly and as a closed-shell pair", "method": "These results are calculated by density functional theory, in the hybrid HSE06 unless a key names another functional. The film is modelled by 6 periodic cells, with no surface, which were chosen from 8 for a low energy and a wide gap. First the learned potential PET-MAD-S 1.6 quenched them from the melt at about 60 K/ps, with springs to keep hot anions from pairing. r²SCAN then aged each by keeping whichever of over 100 local disturbances lowered it, and r²SCAN+rVV10 relaxed it to zero stress. Plain r²SCAN then relaxed its atoms once more. Each site is one cell, with the deepest trap that was found in it at each charge. A pair can lie elsewhere than a single carrier, or switch several bonds, so U needn't be one trap's. Our plane-wave PAW DFT code relaxed each charge at fixed volume and spin, first in r²SCAN (500 eV) from distorted starts and from the neighbouring charges' structures, and then in HSE06 (450 eV) from the best of those, at the k-point (¼, ¼, ¼), with Γ too for the band edges. Spin–orbit coupling and zero-point motion are left out. Charged cells have Kumagai and Oba's correction, and vertical levels that of Gake et al., both in our own code, with the film's dielectric constants from perturbation theory in r²SCAN, at Γ in one to three of its cells.", "known_error": "In our tests, mostly on vacancies, H and main-group guests in oxides and nitrides, a site's thermodynamic level in HSE06 moved by 0.05 eV in VASP at the same structures (root mean square), by 0.2 in a cell four times as large, and by 0.2 with 60% more starts, which moved a mean of six sites by 0.1. Most hardly moved, and a few by 1 eV or more. Those starts moved HSE06's vertical levels by 0.4 eV, and formation energies in both HSE06 and r²SCAN by 0.2, apart from two sites in Si₃N₄. Where we compared them, HSE06's gaps of such cells lay from about 1.5 eV under measured ones (SiO₂ and AlN) to about 1 over (Nb₂O₅), so whether a level near an edge is in a real film's gap isn't settled.", "check_against_measurements": "In HSE06, eleven vertical levels in amorphous oxides were 0.9 eV from measured absorption, photoemission and detrapping energies (root mean square), which misses our bar of 0.6, though an absorption also has the attraction that these leave out. The error in a change was 1.2 eV, against 2.1 for predicting none. HSE06's thermodynamic levels in two silicate glasses failed against redox potentials in melts: under 80% of pairs were in order, and changes were worse than predicting none. A melt compensates each charge and these cells don't, and the errors follow the defect's charge, by about 1 eV for each unit.", "definitions": "A level is the Fermi level at which two relaxed charges are equal in energy, whatever barrier lies between them. A vertical level keeps the atoms of its first charge, and has no attraction between electron and hole. Each method's edges are its own highest filled and lowest empty levels of the same cell with nothing added. They can be tail states, and they and the film's own traps can lie on the miscoordinated atoms that a fast quench leaves. U is the level at which a charge gains an electron less that at which it loses one. A carrier counts as spread if under about half of it lies in a sphere of 15 atoms' volume. So small a cell can't hold a shallow, hydrogen-like state. A state with no unpaired electron is spin-restricted. Each method has its own state of each charge, which is the lowest that it found, except that one with a spread carrier has to be 0.7 eV lower to count. Charges that weren't tried can be lower, as the film itself can trap further carriers. A bond is any contact within 0.45 Å of the covalent radii's sum that no third atom bridges at over 80°. An atom's spin or share is that in its Voronoi cell.", "charges_tried": ["0", "−1", "−2"], "site": "5 of 6", "the_host_cells_atoms_by_number_of_bonds_in_r2scan": {"O": {"2": 4, "3": 64, "4": 2}, "Sn": {"5": 5, "6": 27, "7": 3}}, "structure_before_relaxing_made_from_the_r2scan_host": {"lattice_angstrom": [[10.999, 0.039, -0.393], [0.041, 11.011, -0.173], [-0.396, -0.174, 11.246]], "positions_angstrom": {"O1": [5.16, 1.58, 5.37], "O2": [10.56, 9.31, 7.0], "O3": [10.29, 1.19, 9.83], "O4": [6.79, 6.01, 6.12], "O5": [5.64, 6.59, 3.9], "O6": [10.06, 11.08, 2.39], "O7": [3.19, 2.37, 7.11], "O8": [4.18, -0.29, 0.01], "O9": [5.4, 4.5, 10.66], "O10": [1.7, 9.64, 9.45], "O11": [12.05, 3.11, 1.48], "O12": [3.47, 4.23, 0.75], "O13": [0.71, -0.47, 5.61], "O14": [5.01, 7.01, 1.04], "O15": [10.18, 3.04, 3.73], "O16": [3.31, -0.36, 6.26], "O17": [2.47, 1.65, 10.65], "O18": [0.28, 3.88, 10.77], "O19": [10.92, 8.22, 2.92], "O20": [6.05, 0.03, 3.62], "O21": [4.63, 1.61, 9.23], "O22": [2.58, 7.55, 3.49], "O23": [3.5, 5.84, 5.89], "O24": [7.61, 5.75, 9.21], "O25": [5.0, 4.12, 6.96], "O26": [7.13, 2.93, 7.79], "O27": [7.72, 1.89, 2.9], "O28": [1.8, 4.01, 5.3], "O29": [8.83, 4.14, 5.63], "O30": [1.65, 6.18, 11.36], "O31": [4.66, 9.42, 1.79], "O32": [8.1, 6.83, 0.45], "O33": [9.49, 3.71, 8.27], "O34": [7.95, 8.96, 8.23], "O35": [3.22, 4.44, 9.3], "O36": [4.24, 3.69, 3.84], "O37": [2.08, 5.08, 2.97], "O38": [7.77, 4.01, 1.56], "O39": [9.13, 8.02, 5.48], "O40": [1.6, 7.79, 5.93], "O41": [6.19, 11.22, 7.11], "O42": [0.93, 4.31, 7.7], "O43": [1.56, 1.57, 4.4], "O44": [6.83, 9.16, 5.61], "O45": [9.15, 0.39, 7.73], "O46": [7.7, 10.98, 0.9], "O47": [7.83, 8.57, 2.98], "O48": [0.97, 6.83, 8.59], "O49": [8.4, 6.04, 3.49], "O50": [4.33, 9.01, 4.5], "O51": [-0.01, 5.86, 5.43], "O52": [10.19, 6.53, 10.22], "O53": [1.21, 0.37, 1.1], "O54": [1.89, 8.91, 0.87], "O55": [4.59, 9.71, 8.84], "O56": [9.59, 6.15, 7.47], "O57": [-0.06, 1.91, 6.45], "O58": [7.27, 0.79, 9.9], "O59": [8.19, 2.99, 10.65], "O60": [1.47, 0.69, 8.34], "O61": [5.68, 2.21, 1.03], "O62": [6.97, 8.93, -0.85], "O63": [1.99, 10.18, 3.09], "O64": [9.65, 8.79, 0.7], "O65": [3.67, 1.5, 2.64], "O66": [10.3, 5.55, 1.67], "O67": [3.43, 7.5, 10.03], "O68": [6.59, 3.73, 4.27], "O69": [8.82, 11.02, 4.71], "O70": [10.29, 9.07, 9.7], "Sn71": [8.4, 3.98, 3.48], "Sn72": [6.51, 10.19, 8.89], "Sn73": [2.29, 9.3, 4.84], "Sn74": [1.85, 6.11, 4.68], "Sn75": [5.34, 10.54, 5.31], "Sn76": [7.97, 4.87, 7.37], "Sn77": [5.09, 8.84, -0.18], "Sn78": [0.31, 9.62, 1.94], "Sn79": [-0.17, 5.15, 9.22], "Sn80": [7.42, 7.38, 4.67], "Sn81": [8.59, 1.99, 8.88], "Sn82": [2.4, 3.07, 3.42], "Sn83": [10.82, 3.91, 5.6], "Sn84": [-0.12, -0.47, 9.06], "Sn85": [3.07, -0.22, 1.71], "Sn86": [10.83, 7.4, 6.47], "Sn87": [3.59, 5.68, 10.91], "Sn88": [5.25, 4.98, 5.13], "Sn89": [5.58, 2.09, 3.35], "Sn90": [7.99, 10.62, 2.82], "Sn91": [7.33, 4.84, 11.03], "Sn92": [1.1, 7.9, 10.33], "Sn93": [2.93, 4.38, 7.31], "Sn94": [3.11, 0.05, 9.41], "Sn95": [8.58, 7.84, 10.12], "Sn96": [8.66, 9.8, 6.38], "Sn97": [4.52, 3.03, -0.44], "Sn98": [9.34, 7.26, 2.1], "Sn99": [-0.47, 0.97, 4.65], "Sn100": [4.43, 7.76, 2.85], "Sn101": [1.85, 1.08, 6.4], "Sn102": [1.06, 2.13, 0.14], "Sn103": [5.31, 2.14, 7.32], "Sn104": [7.63, 1.91, 0.76], "Sn105": [12.01, 5.13, 0.87]}}, "gap_in_hse06_ev": 2.3, "gap_in_r2scan_ev": 1.23, "levels": [{"charges": "0/−1", "above_valence_edge_in_hse06_ev": null, "below_conduction_edge_in_hse06_ev": null, "notes_on_hse06": ["Here there is no value, as a carrier is spread over the cell at charge −1."]}, {"charges": "−1/−2", "above_valence_edge_in_hse06_ev": null, "below_conduction_edge_in_hse06_ev": null, "notes_on_hse06": ["Here there is no value, as a carrier is spread over the cell at charge −1."]}, {"charges": "0/−2", "above_valence_edge_in_hse06_ev": 3.43, "below_conduction_edge_in_hse06_ev": -1.13, "above_valence_edge_in_r2scan_ev": 2.54, "notes_on_hse06": ["Here it lies above the conduction edge, so charge −2 is at best metastable."]}], "vertical_levels": [{"from_charge": "−2", "to_charge": "−1", "above_valence_edge_in_hse06_ev": 1.86, "below_conduction_edge_in_hse06_ev": 0.44}], "states_in_hse06": [{"charge": "0", "unpaired_electrons": 0, "lowest_of_the_charges_tried_at_fermi_levels": "throughout the gap", "unpaired_electrons_tried_in_either_method": [0], "starts": {"HSE06": 1, "r²SCAN": 1}, "largest_force_ev_per_angstrom": 0.009}, {"charge": "−1", "unpaired_electrons": 1, "carriers": "some spread over the cell", "atoms_with_most_spin": [{"atom": "Sn95", "spin": 0.06, "bonds": "O at 2.07, O at 2.08, O at 2.13, O at 2.16, O at 2.23, O at 2.31 Å"}], "unpaired_electrons_tried_in_either_method": [1], "starts": {"HSE06": 7, "r²SCAN": 11}, "largest_force_ev_per_angstrom": 0.008}, {"charge": "−2", "unpaired_electrons": 0, "carriers": "bound", "correction_included_in_hse06_ev": 0.45, "trapped_pairs": [{"what": "a pair of electrons", "mainly_on": [{"atom": "Sn93", "share": 0.41, "bonds": "O at 2.06, O at 2.21, O at 2.22, O at 2.34 Å"}]}], "other_minima": [{"uncorrected_energy_over_this_in_hse06_ev": -0.44, "unpaired_electrons": 0, "carriers": "some spread over the cell"}], "unpaired_electrons_tried_in_either_method": [0], "starts": {"HSE06": 2, "r²SCAN": 26}, "largest_force_ev_per_angstrom": 0.018, "relaxed_positions_of_atoms_that_moved_over_0.15_angstrom": {"O5": [5.96, 6.6, 3.69], "O7": [3.18, 2.55, 7.11], "O8": [4.19, -0.51, 0.03], "O9": [5.41, 4.47, 10.84], "O14": [4.83, 6.89, 1.25], "O22": [2.35, 7.72, 3.43], "O23": [3.82, 6.22, 4.86], "O25": [5.11, 4.19, 6.79], "O28": [1.76, 4.11, 5.15], "O30": [1.63, 6.18, 11.21], "O31": [4.55, 9.27, 1.96], "O35": [3.29, 4.25, 9.47], "O42": [0.81, 4.23, 7.76], "O49": [8.58, 6.03, 3.48], "O55": [4.51, 9.74, 8.6], "O66": [10.4, 5.64, 1.51], "O67": [3.81, 7.36, 10.03], "Sn77": [5.14, 8.65, 0.09], "Sn88": [5.34, 5.0, 4.98], "Sn92": [0.85, 7.9, 10.36], "Sn93": [2.95, 4.72, 7.5], "Sn100": [4.31, 7.57, 3.13]}}]}